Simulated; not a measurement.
{"formula": "Mn3ClF5", "space_group": "Cmmm", "property": "Bader charges", "method": {"name": "r²SCAN+U (U = 1.7 eV on Mn), with Bader's analysis of the density", "program": "our DFT code", "known_error": "In our tests on over 100 crystals, our DFT code's and VASP's mean charges of an element differed by 0.01 e in the median, and by about 0.3 e at most, in perchlorates, where our DFT code's match a calculation with all the electrons."}, "notes": ["Sites are numbered by element in the order of the structure's list, and are given only where an element's atoms differ by 0.05 e or more.", "A Bader charge is not an oxidation state: in a salt it's usually smaller, and in an alloy it also counts how the atoms share the space.", "Our own script averages the atoms' charges, and gives any maximum of the density on a bond between two like atoms of a non-metal or metalloid to those atoms.", "The remaining notes are on the crystal's structure and ground state.", "In our tests on five chlorides and bromides, the gap in r²SCAN with a U was up to 1.5 eV too narrow. We have tested no fluoride, whose gap may be several eV too narrow.", "r²SCAN+U can choose the wrong magnetic order, or give one to a crystal that really has none."], "structure": {"cell": {"a": 6.804, "b": 22.372, "c": 3.399}, "sites": [["Mn", "2a", 0, 0, 0], ["Mn", "2c", 0.5, 0, 0.5], ["Mn", "4i", 0, 0.3403, 0], ["Mn", "4j", 0, 0.1891, 0.5], ["Cl", "4i", 0, 0.1075, 0], ["F", "4h", 0.1969, 0, 0.5], ["F", "4i", 0, 0.2433, 0], ["F", "4i", 0, 0.4364, 0], ["F", "8q", 0.19, 0.3259, 0.5]], "relaxed_in": "r²SCAN+U (U = 1.7 eV on Mn)", "starting_structure": "a calculated one from the Alexandria database"}, "values": {"mean_charges_e": {"Mn": 1.63, "Cl": -0.73, "F": -0.83}, "charges_of_unlike_sites_e": {"Mn1": 1.6, "Mn2": 1.66, "Mn3": 1.66, "Mn4": 1.61}, "mean_basin_volumes_Å3": {"Mn": 10.5, "Cl": 25.3, "F": 14.5}}, "ground_state": {"method": "r²SCAN+U", "program": "our DFT code", "energy_above_hull_meV_per_atom": 37, "magnetic_order": "ferrimagnetic"}, "run_times": {"this_property": ["Our DFT code, r²SCAN+U single point with Bader charges (18 atoms, 144 k-points, spin-polarised): 37 s on 16 vCPUs (Intel Xeon)."]}}